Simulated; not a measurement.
{"formula": "LaMg2Ga2", "space_group": "I4/mmm", "property": "relaxed structure and formation energy", "method": {"name": "r²SCAN", "program": "dft", "known_error": "On alloys and other crystals with few anions or none in our tests, it missed measured formation enthalpies by 0.05 eV per atom and volumes by 1.5% on average. Its competing phases and elements may have used one too. Put on one zero, their energies agreed within 0.13 meV per atom in nine of ten, but about one magnetic run in fifty ended in another state."}, "notes": ["A learned potential took the relaxation's first steps, and DFT finished it. No distortion of lower symmetry was looked for, except any that an order of spins or orbitals brings, so the crystal may be unstable against one.", "The hull is built from a list of measured and predicted phases of these elements, in the same method. Most of those were relaxed by a learned potential and then loosely by DFT, which in a few left the potential's cell as it was.", "The states at the Fermi level are averaged over about 0.1 eV.", "The formation energy is relative to double hcp La, hcp Mg and α-Ga.", "Our list of phases has no other structure of this formula, so none was compared."], "values": {"formation_energy_eV_per_atom": -0.523, "energy_above_hull_meV_per_atom": 0, "cohesive_energy_eV_per_atom": 3.13, "band_gap_eV": 0.0, "states_at_fermi_level_per_eV_per_atom": 0.33, "unenhanced_sommerfeld_coefficient_mJ_per_K2_per_mol_of_atoms": 0.77, "density_g_per_cm3": 4.74, "volume_Å3_per_atom": 22.9, "magnetic_order": "none", "dimensions_of_bonding": 3, "is_polar": false, "nearest_neighbours_Å": {"Ga–Ga": 2.47, "Mg–Ga": 2.78, "La–Ga": 3.37}, "neighbours": {"La": "8 Ga at 3.37 Å and 8 Mg at 3.66 Å", "Mg": "4 Ga at 2.78 Å, 4 Mg at 3.13 Å and 4 La at 3.66 Å [distorted cuboctahedron]", "Ga": "1 Ga at 2.47 Å, 4 Mg at 2.78 Å and 4 La at 3.37 Å"}, "lowest_mixture_of_other_formulas": [{"formula": "LaMg4Ga2", "space_group": "Cmmm", "share_of_atoms": 0.7, "formation_energy_eV_per_atom": -0.367, "structure_is_from": "Alexandria"}, {"formula": "LaGa2", "space_group": "P6/mmm", "share_of_atoms": 0.3, "formation_energy_eV_per_atom": -0.819, "structure_is_from": "the Materials Project"}], "energy_above_that_mixture_meV_per_atom": -20}, "structure": {"cell": {"a": 4.431, "c": 11.662}, "sites": [["La", "2a", 0, 0, 0], ["Mg", "4d", 0, 0.5, 0.25], ["Ga", "4e", 0, 0, 0.394]], "relaxed_in": "r²SCAN", "before_relaxation": {"source": "a calculated one from the Open Quantum Materials Database", "space_group": "I4/mmm", "cell": {"a": 4.43, "c": 11.724}, "sites": [["La", "2a", 0, 0, 0], ["Mg", "4d", 0, 0.5, 0.25], ["Ga", "4e", 0, 0, 0.3937]]}}, "notes_on_the_results": {"notes": ["The relaxed crystal is itself among the listed phases, one from OQMD.", "No lower state came from starting with parallel or opposed spins. The first, coarse run had moments, which died in the relaxation."]}, "run_times": {"relaxation_and_ground_state": ["The learned potential PET-MAD, first guess at the structure, which DFT may not use (5 atoms): 11 s on 4 vCPUs (AMD EPYC).", "r²SCAN single point, 8 runs: from 6 s (5 atoms, 256 k-points, light settings) to 17 s (10 atoms, 128 k-points, spin-polarised, light settings) on 4 vCPUs (AMD EPYC), summing to 87 s.", "r²SCAN single point (10 atoms, 144 k-points, spin-polarised, light settings): 8 s on 16 vCPUs (AMD EPYC).", "r²SCAN relaxation, 2 runs (5 atoms, 400 k-points, spin-polarised, 6 steps): 10 to 11 s each on 16 vCPUs (AMD EPYC).", "r²SCAN single point with band energies (5 atoms, 400 k-points, bands at 184 k-points): 12 s on 4 vCPUs (AMD EPYC).", "Together these used 15 vCPU-minutes."]}}